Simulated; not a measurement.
{"formula": "Ti5Sn", "space_group": "P-62m", "property": "relaxed structure and formation energy", "method": {"name": "r²SCAN", "program": "dft", "known_error": "On alloys and other crystals with few anions or none in our tests, it missed measured formation enthalpies by 0.05 eV per atom and volumes by 1.5% on average. Its competing phases and elements may have used any of our builds. Put on one zero, their energies agreed within 0.13 meV per atom in nine of ten, but about one magnetic run in fifty ended in another state."}, "notes": ["A learned potential took the relaxation's first steps, and DFT finished it. No distortion of lower symmetry was looked for, except any that an order of spins or orbitals brings, so the crystal may be unstable against one.", "The values with spin–orbit coupling rest on a further run, with no atom moved and the spins started along c. All the others leave it out.", "The hull is built from a list of measured and predicted phases of these elements, in the same method. Most of those were relaxed by a learned potential and then loosely by DFT, which in a few left the potential's cell as it was.", "In our tests the cohesive energies of 22 transition metals missed by 0.4 eV per atom on average, and a compound carries its elements' errors in proportion.", "The states at the Fermi level are averaged over about 0.1 eV.", "A label such as Ti1 counts that element's sites, in the structure's order.", "The formation energy is relative to ω-Ti (lower in r²SCAN than its usual form) and grey Sn.", "r²SCAN puts grey tin, the reference for Sn, about 0.1 eV per atom too far below white tin, the metal (against the real difference in Mehl et al., arXiv:2010.07168). So a metal's formation energy can be about 0.1 eV too high for each Sn atom, as our fit to measured intermetallics also finds, with a wide scatter. That changes its energy above the hull only where elemental Sn is a competing phase."], "caution": "Some of these results are doubtful; see the notes after them.", "values": {"formation_energy_eV_per_atom": -0.154, "energy_above_hull_meV_per_atom": 75, "cohesive_energy_eV_per_atom": 4.6, "band_gap_eV": 0.0, "states_at_fermi_level_per_eV_per_atom": 1.0, "unenhanced_sommerfeld_coefficient_mJ_per_K2_per_mol_of_atoms": 2.37, "density_g_per_cm3": 5.55, "volume_Å3_per_atom": 17.86, "magnetic_order": "ferrimagnetic", "kind_of_order_is_decided_in_this_method": false, "net_moment_μB_per_formula_unit": 0.43, "formation_energy_with_spin_orbit_eV_per_atom": -0.154, "band_gap_with_spin_orbit_eV": 0.0, "states_at_fermi_level_with_spin_orbit_per_eV_per_atom": 1.01, "dimensions_of_bonding": 3, "is_polar": false, "nearest_neighbours_Å": {"Ti–Ti": 2.86, "Ti–Sn": 2.9}, "neighbours": {"Ti1": "9 Ti at 2.94 Å and 3 Sn at 2.94 Å [anticuboctahedron]", "Ti2": "10 Ti (2 at 2.86, 4 at 2.94 and 4 at 2.98 Å) and 2 Sn at 2.90 Å [anticuboctahedron]", "Sn": "12 Ti (6 at 2.90 and 6 at 2.94 Å) [anticuboctahedron]"}, "lowest_mixture_of_other_formulas": [{"formula": "Ti3Sn", "space_group": "Pm-3n", "share_of_atoms": 0.667, "formation_energy_eV_per_atom": -0.344, "structure_is_by_analogy": true}, {"formula": "Ti", "share_of_atoms": 0.333}], "energy_above_that_mixture_meV_per_atom": 75}, "structure": {"cell": {"a": 5.09, "c": 4.776}, "sites": [["Ti", "2c", "1/3", "2/3", 0], ["Ti", "3g", 0.3245, 0, 0.5], ["Sn", "1a", 0, 0, 0]], "relaxed_in": "r²SCAN", "before_relaxation": {"source": "a calculated one from the Open Quantum Materials Database", "space_group": "P-62m", "cell": {"a": 5.088, "c": 4.733}, "sites": [["Ti", "2c", "1/3", "2/3", 0], ["Ti", "3g", 0.3304, 0, 0.5], ["Sn", "1a", 0, 0, 0]]}}, "notes_on_the_results": {"notes": ["Another structure of this formula, one from Alexandria in space group Cmmm, lies 55 meV per atom below the crystal. That structure has a formation energy of −0.209 eV per atom and 18.0 Å³ per atom, and is listed with 6 atoms in its primitive cell. On its own mesh of k-points, that structure's gap is zero in r²SCAN.", "The magnetic order is undecided, since the lowest states are too close to rank with confidence. DFT often gives a metal weak moments that the real one lacks, so this one's may not be real."]}, "run_times": {"relaxation_and_ground_state": ["The learned potential PET-MAD, first guess at the structure, which DFT may not use (6 atoms): 15 s on 4 vCPUs (AMD EPYC).", "r²SCAN single point, 13 runs: from 8 s (6 atoms, 384 k-points, spin-polarised, light settings) to 96 s (12 atoms, 192 k-points, spin-polarised, light settings) on 4 vCPUs, summing to 7.8 min.", "r²SCAN single point (12 atoms, 550 k-points, spin-polarised): 39 s on 16 vCPUs (Intel Xeon).", "r²SCAN relaxation, 2 runs (spin-polarised): 18 s (6 atoms, 8×8×8 k-mesh, 5 steps) and 18 s (12 atoms, 180 k-points, 6 steps) on 16 vCPUs.", "r²SCAN single point with band energies (6 atoms, 1,100 k-points, bands at 188 k-points, spin-polarised): 27 s on 16 vCPUs (Intel Xeon).", "r²SCAN single point with density of states (6 atoms, 6×6×6 k-mesh, 12×12×12 k-mesh for the density of states, spin-polarised): 29 s on 4 vCPUs (Intel Xeon).", "r²SCAN+SOC single point with density of states (6 atoms, 6×6×6 k-mesh, 12×12×12 k-mesh for the density of states): 23 s on 16 vCPUs (Intel Xeon).", "Together these used 68 vCPU-minutes."]}}